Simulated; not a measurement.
{"formula": "YNi4Rh", "space_group": "Cmmm", "property": "optical response and colour of a metal", "method": {"name": "r²SCAN", "program": "dft", "known_error": "In our tests on 21 metals, its reflectance near 633 nm missed the measured one by 4 percentage points in the median, but by 19 to 28 in copper, TiN and AuAl₂, and in an earlier test by 38 in VN."}, "notes": ["The spectrum is that of independent particles, without local fields or spin–orbit coupling. The free electrons' damping isn't calculated, but taken as 0.1 eV. The transitions between bands are smeared by 0.1 eV, and their lifetimes, which would smooth peaks and dips, are left out.", "A reflectance is a flat surface's at normal incidence, and the colour is that of its mirror reflection in daylight. They and ε are means over polarisations. The film is free-standing and has that mean ε, and the sunlight is AM1.5G. The sphere is far smaller than the wavelength, and a value for a range is a mean over photon energy.", "These are the figures of the magnetic order that is given, and can change much with that order. The plasma energy and colour can be far off if the moments are false.", "The lowest plasmon is taken as the first energy at which ε₁ rises through zero with an ε₂ under 2, or under 5 if that zero is sharp. The strongest peak of energy loss can lie far higher. Over 8 eV ε₁ often grazes zero, so the plasmon can be many eV wide, and another zero could have counted. Its energy hasn't been tested against measurement.", "The remaining notes are on the crystal's structure and ground state.", "r²SCAN can give a metal moments that are too large, or that the real one lacks, and can choose the wrong order."], "values": {"unscreened_plasma_energy_of_free_electrons_eV": 4.12, "least_unscreened_plasma_energy_over_polarisations_eV": 3.81, "polarisation_of_plasmon_and_onset": "along c", "lowest_plasmon_eV": 8.83, "interband_onset_eV": null, "reflectance_percent": {"450 nm": 59, "550 nm": 62, "633 nm": 64, "650 nm": 64}, "permittivity_at_633_nm": {"ε1": -7.8, "ε2": 24}, "interband_ε2": {"0.5 eV": 80, "0.75 eV": 57, "1 eV": 46, "1.25 eV": 38, "1.5 eV": 32, "2 eV": 23, "3 eV": 13, "5 eV": 5.8}, "plasmonic_quality_−ε1/ε2_at_633_nm": 0.33, "colour_CIELAB": {"L*": 83, "a*": 0, "b*": 2, "C*": 2}, "sunlight_absorbed_by_an_opaque_piece_percent": 34, "daylight_through_a_10_nm_film_percent": 20, "width_of_hyperbolic_range_eV": 0.0, "absorption_of_a_small_sphere_in_water_um2_per_um3": {"400 to 700 nm": 15, "700 to 1350 nm": 3.9}, "mean_interband_ε2_from_800_to_2500_nm": 48}, "structure": {"cell": {"a": 4.794, "b": 8.817, "c": 3.96}, "sites": [["Y", "2a", 0, 0, 0], ["Ni", "4f", 0.25, 0.25, 0.5], ["Ni", "4i", 0, 0.3212, 0], ["Rh", "2c", 0.5, 0, 0.5]], "relaxed_in": "r²SCAN", "starting_structure": "a guess, made by putting other elements into another crystal's structure, and relaxing or resizing it with learned potentials"}, "ground_state": {"method": "r²SCAN", "program": "dft", "energy_above_hull_meV_per_atom": 10, "magnetic_order": "ferromagnetic"}, "notes_on_the_results": {"notes": ["The free electrons' plasma energy is 4.12 eV (3.8 along a, 4.0 along b and 4.5 along c). The plasmon is given for light polarised along c, where the crystal conducts best. That polarisation's ε₁ first rises through zero at 8.23 eV, but with an ε₂ of 2.1 that is too damped to count as a plasmon. With such a loss a zero counts only if its width is under a fifth of its energy, and this one's width is 3.92 eV. The lowest zero that is sharp, or has little loss, is the plasmon at 8.83 eV.", "For light polarised along c, the ε₂ of the transitions between bands is already over 1 at 0.3 eV, the lowest energy that is looked at, so no onset is given. A clear window, in which it stays under 1 just above the plasmon, is looked for only where the plasmon lies under 5 eV.", "At 633 nm, depending on the polarisation, it reflects 60% along a, 64% along b and 66% along c, a contrast of 6 points.", "The absorption of a small sphere of it in water has no strong, clear peak between 0.5 and 5 eV, but rises to 91 μm² per μm³ by 5 eV. The sphere's plasmon needs ε₁ near −3.5 and a small ε₂."]}, "run_times": {"this_property": ["r²SCAN single point with independent-particle optics (6 atoms, 1,152 k-points, 576-point k-mesh for the optics, 109 bands, k·p interpolation between the k-points, spin-polarised): 47 s on 16 vCPUs (AMD EPYC)."]}}